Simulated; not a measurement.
{"formula": "SrAgGa", "space_group": "P6_3/mmc", "property": "electric field gradients and quadrupole couplings", "method": {"name": "r²SCAN", "program": "dft", "known_error": "In our tests on 74 crystals, 83 quadrupole couplings of various elements lay typically 10% from the measured ones, and within 25% four times in five, though small ones can be far off."}, "notes": ["The gradients are for atoms at rest. Vzz is the tensor's principal value of largest size. A coupling is the size of eQVzz/h, for the isotope's tabulated quadrupole moment Q (Stone, IAEA, INDC(NDS)-0833, 2021)."], "caution": "Some of these results are doubtful; see the notes after them.", "structure": {"cell": {"a": 4.622, "c": 8.393}, "sites": [["Sr", "2a", 0, 0, 0], ["Ag", "2c", "1/3", "2/3", 0.25], ["Ga", "2d", "1/3", "2/3", 0.75]], "relaxed_in": "r²SCAN", "starting_structure": "a calculated one from the Alexandria database"}, "values": {"sites": {"Sr": {"Vzz_1e21_V_per_m2": -1.76, "asymmetry": 0.0, "isotope": "87Sr", "quadrupole_coupling_size_MHz": 13.0, "highest_NQR_line_MHz": 2.17}, "Ag": {"Vzz_1e21_V_per_m2": 11.3, "asymmetry": 0.0}, "Ga": {"Vzz_1e21_V_per_m2": 11.0, "asymmetry": 0.0, "Vzz_axis": "along c", "isotope": "69Ga", "quadrupole_coupling_size_MHz": 45.7, "highest_NQR_line_MHz": 22.8}}}, "ground_state": {"method": "r²SCAN", "program": "dft", "energy_above_hull_meV_per_atom": 85, "magnetic_order": "none"}, "notes_on_the_results": {"notes": ["By Löwdin's projections, Ga's p orbital along the axis of Vzz holds 0.68 electrons, and the two across it 0.89 each on average. These counts move charge from anions to cations, so they compare only between sites with like neighbours, and to about 0.03 electron. In our tests such counts followed large changes of a gradient, but not always those of about 10%.", "At Sr and Ag, a coarser mesh of k-points may change the gradient by up to a quarter, or by 0.04 × 10²¹ V/m² where it is small.", "The remaining notes are on the crystal's structure and ground state.", "Another structure of this formula, one from Alexandria in space group C2/m, lies 42 meV per atom below the crystal."]}, "run_times": {"this_property": ["r²SCAN single point with electric field gradients, 2 runs (6 atoms): 21 s (1,568 k-points) and 36 s (3,000 k-points) on 4 vCPUs (Intel Xeon).", "r²SCAN single point (6 atoms, 726 k-points): 18 s on 4 vCPUs (Intel Xeon).", "Together these used 5.0 vCPU-minutes."]}}